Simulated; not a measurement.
{"formula": "Na2La2Ti3O10", "space_group": "I4/mmm", "property": "effective masses", "method": {"name": "r²SCAN without spin–orbit coupling or phonons, as the bare bands' conductivity masses, averaged over each edge's carriers at 300 K", "program": "The DFT code and BoltzTraP2 26.3.1", "known_error": "We have no test on bands as narrow as its holes', whose masses depend strongly on the functional, and whose real carriers often hop as small polarons, while in our tests the electrons' masses of 12 semiconductors were 8% off HSE06's."}, "notes": ["A carrier's mass is the harmonic mean over directions.", "The distance to the next band is the least at one k-point, among the states within 0.1 eV of the edge.", "Values are capped at 50 mₑ. A heavier mass is only rough, and the interpolation's noise can make it far too light.", "Coordinates of k are in the reciprocal axes of the conventional cell.", "The remaining notes are on the crystal's structure and ground state.", "The gap in r²SCAN is typically 20 to 30% too narrow, by our tests."], "values": {"electron_mass_mₑ": 0.66, "electron_masses_by_direction_mₑ": {"in the ab plane": 0.44, "along c": "over 50"}, "electron_density_of_states_mass_mₑ": 1.2, "effective_density_of_conduction_states_at_300_K_per_cm3": 3.3e+19, "conduction_bottom_at": "Γ", "distance_to_the_next_conduction_band_eV": 0.41, "hole_mass_mₑ": 3.2, "hole_masses_by_direction_mₑ": {"in the ab plane": 2.2, "along c": 18}, "hole_density_of_states_mass_mₑ": 7.0, "effective_density_of_valence_states_at_300_K_per_cm3": 4.7e+20, "valence_top_at": "zone-boundary point k = (0.5, 0.5, 0)", "distance_to_the_next_valence_band_eV": 0.0}, "structure": {"cell": {"a": 3.843, "c": 28.59}, "sites": [["Na", "4e", 0, 0, 0.2886], ["La", "4e", 0, 0, 0.4246], ["Ti", "2a", 0, 0, 0], ["Ti", "4e", 0, 0, 0.1485], ["O", "4c", 0, 0.5, 0], ["O", "4e", 0, 0, 0.0674], ["O", "4e", 0, 0, 0.2092], ["O", "8g", 0, 0.5, 0.134]], "relaxed_in": "r²SCAN", "starting_structure": "a measured one from the Crystallography Open Database"}, "ground_state": {"method": "r²SCAN", "program": "dft", "energy_above_hull_meV_per_atom": 6, "magnetic_order": "none"}, "notes_on_the_results": {"notes": ["Electrons, whose edge lies at Γ: 0.44 mₑ in the ab plane and over 100000 along c, with a harmonic mean of 0.66. Their density-of-states mass, with all bands and valleys, is 1.19 mₑ. At the edge's own wavevector, the next band lies 0.44 eV higher. Among the states within 0.1 eV of the edge, that vertical distance falls to about 0.41 eV."]}, "run_times": {"this_property": ["r²SCAN single point with band energies, 2 runs (17 atoms, 49 k-points): 9 s (bands at 1 k-point) and 10 s (bands at 35 k-points) on 4 vCPUs (AMD EPYC).", "r²SCAN single point with band energies, 5 runs (17 atoms, 49 k-points): from 9 s (bands at 250 k-points) to 17 s (bands at 320 k-points) on 16 vCPUs (AMD EPYC), summing to 65 s.", "BoltzTraP2, band interpolation and Boltzmann transport (17 atoms, 9 bands, 531 irreducible k-points): 15 s on 4 vCPUs (AMD EPYC).", "Together these used 20 vCPU-minutes."]}}